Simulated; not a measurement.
{"material": "P6₃/mmc Tc(10-11) on Cmcm BaCu₄S₃(010)", "family": "metals on semiconductors and insulators", "design": {"substrate": "BaCu4S3", "film": "Tc", "fit": 1}, "method": "One abrupt interface between two stoichiometric slabs in vacuum, at 0 K, with the film strained to the substrate. Indices are on the axes of each space group's standard setting. Each crystal was relaxed beforehand in r²SCAN+rVV10 in VASP. The learned potential PET-MAD ranked its faces and endings, and with D3 chose the arrangement, and but for magnetic metals and some other magnets set the film's thinning and inner displacements and each slab's far face, which DFT holds as they are. r²SCAN+rVV10 in our DFT code (PAW, 480 eV, dipole correction) relaxed up to 6 Å on each side of the interface, and the same atoms of each slab alone, for up to three pairs of endings. The values are those of the pair with the highest work of separation less the cost of its two cuts, which is the potential's less what the bare slabs gain in DFT. Band edges are those of the unstrained bulk crystals in HSE06, plus any spin–orbit shift from r²SCAN in VASP, lined up by the atoms' potentials in each slab's middle, and followed to the interface along any field there.", "check_against_measurements": {"summary": "The barriers were compared with published measurements on 249 pairs, whatever face was measured and with a pair's two barriers related by its measured gap, and were 0.45 eV off for electrons and 0.53 for holes (root mean square), with the largest misses on wide gaps. Their differences between two substrates under one metal beat predicting none, though for electrons only narrowly without the gaps of over 5 eV, but those between two metals on one substrate didn't: they were 0.44 eV off against 0.38, though 70% of those measured at 0.2 eV or more had the right sign. The works were compared with those of 62 pairs, mostly from liquid drops on ceramics or glass and then raised by 28% (the median by which the solid metals' calculated surface energies exceed their liquids' measured surface tensions), and were 0.76 J/m² too high on average, most of all on nitrides, SiC and diamond, and their differences were worse than predicting none (1.04 against 0.54 J/m²). The dipole is unchecked. Where two metals' barriers were calculated to differ by 0.65 eV or more, the measured difference was typically a third of that, so a ranking of metals is the calculation's, and may not hold in real contacts. The 25 electron barriers that were calculated at 0.6 eV or less, with 1.5 eV or more for holes, were 0.5 eV too low on average. About a fifth of the library was added after this comparison: most of its magnets, ordered alloys and semimetals, every crystal of over 24 atoms, and those with Pr, Nd or a noble gas. Eleven electron barriers with those metals, seven of them Cr's, were then 0.77 eV off, or 0.43 without Cr on BN, which was 2.2 eV too low. Three more were stopped unfinished.", "properties": {"electron barrier": {"bar": "missed, with an error in a change of substrate of 0.63 eV, against a bar of 0.40 and 1.31 for predicting no change", "least_change_taken_as_resolved": "0.65 eV"}, "hole barrier": {"bar": "missed, with an error in a change of substrate of 0.80 eV, against a bar of 0.40 and 1.71 for predicting no change", "least_change_taken_as_resolved": "0.8 eV"}}, "failed": {"a barrier's change between two metals on one substrate": "an error of 0.44 eV, against a bar of 0.40 and 0.38 for predicting no change", "work of separation": "an error in a change of 1.04 J/m², against a bar of 0.45 and 0.54 for predicting no change"}}, "warnings": ["Nothing tests whether the two crystals would react, or whether this interface could be grown. Other faces, endings or oxygen contents can give very different values."], "caution": "Some of these results are doubtful; see the notes after them.", "substrate": {"formula": "BaCu4S3", "space_group": "Cmcm", "lattice_lengths_A": [3.927, 14.27, 10.082], "face": "(010)", "cells_in_the_ending": 1, "outer_planes_before_relaxing": "Ba, S₂ at 1.5 Å, Cu₂ at 2.3 Å, S at 2.8 Å", "hse06_gap_eV": 0.87, "r2scan_rvv10_gap_without_spin_orbit_coupling_eV": 0.17, "spin_orbit_coupling_included": true, "bare_ionisation_energy_eV": 3.28, "bare_electron_affinity_eV": 2.41}, "film": {"formula": "Tc", "space_group": "P6_3/mmc", "lattice_lengths_A": [2.733, 2.733, 4.377], "face": "(10-11)", "cells_in_the_ending": 1, "outer_planes_before_relaxing": "Tc, Tc at 0.3 Å, Tc at 2.1 Å, Tc at 2.4 Å", "note": "The lattice lengths are the unstrained crystal's, and the bare levels the strained film's.", "bare_work_function_eV": 4.89}, "fit": "6 cells of Tc(10-11) on 2 of BaCu₄S₃(010), with [1-210] along [100], in 79.2 Å² and 200 atoms; the film is strained by +1.3% and −4.2% in the plane and +2.0% along its normal", "values": {"electron_barrier_eV": 0.12, "hole_barrier_eV": 0.75, "work_of_separation_J_per_m2": 1.84, "shortest_distance_across_A": 2.35, "interface_dipole_eV": 2.36}, "standard_errors": {"electron_barrier_eV": 0.2, "hole_barrier_eV": 0.2, "interface_dipole_eV": 0.2}, "definitions": {"electron_barrier_eV": "The substrate's conduction edge less the Fermi level.", "hole_barrier_eV": "The Fermi level less the substrate's valence edge.", "work_of_separation_J_per_m2": "The energy to part the interface into two relaxed slabs, with the film still strained.", "shortest_distance_across_A": "The shortest distance between an atom of the substrate and one of the film.", "interface_dipole_eV": "How far joining raises the film's levels against the substrate's, from where a common vacuum level puts them.", "standard_errors": "Rough allowances for tied endings, a field in a slab, charge in r²SCAN's bands or a semimetal's gap on the k-mesh. They aren't statistical, and leave out the method's own error."}, "search": ["the learned potential PET-MAD, with D3's dispersion, relaxed 32 placings, and has a work of separation of 2.13 J/m² for this one", "BaCu₄S₃ ends, before relaxing and in one cell of its face, in Ba, S₂ at 1.5 Å, Cu₂ at 2.3 Å, S at 2.8 Å", "Tc ends, before relaxing and in one cell of its face, in Tc, Tc at 0.3 Å, Tc at 2.1 Å, Tc at 2.4 Å"], "other_endings": [], "bonding": "shortest distance across 2.35 Å (Tc–S, the film's atom first); contacts within 1.17 times their covalent radii and 0.7 Å of both atoms' shortest: Tc–S 8.8 per nm² at 2.35–2.62 Å, Tc–Cu 17.7 per nm² at 2.57–2.87 Å, Tc–Ba 2.5 per nm² at 3.04–3.14 Å", "structure": {"cell_A": [[7.854, 0.0, 0.0], [0.0, 10.082, 0.0], [0.0, 0.0, 53.76]], "symbols": "Ba S S Cu Cu S Cu Cu Cu Cu S Cu Cu S S Ba Ba S S Cu Cu S Cu Cu Cu Cu S Cu Cu S S Ba Ba S S Cu Cu S Cu Cu Cu Cu S Cu Cu S S Ba Ba S S Cu Cu S Cu Cu Cu Cu S Cu Cu S S Ba Ba S S Cu Cu S Cu Cu Cu Cu S Cu Cu S S Ba Ba S S Cu Cu S Cu Cu Cu Cu S Cu Cu S S Ba Ba S S Cu Cu S Cu Cu Cu Cu S Cu Cu S S Ba Ba S S Cu Cu S Cu Cu Cu Cu S Cu Cu S S Ba Tc Tc Tc Tc Tc Tc Tc Tc Tc Tc Tc Tc Tc Tc Tc Tc Tc Tc Tc Tc Tc Tc Tc Tc Tc Tc Tc Tc Tc Tc Tc Tc Tc Tc Tc Tc Tc Tc Tc Tc Tc Tc Tc Tc Tc Tc Tc Tc Tc Tc Tc Tc Tc Tc Tc Tc Tc Tc Tc Tc Tc Tc Tc Tc Tc Tc Tc Tc Tc Tc Tc Tc", "substrate_atoms": 128, "positions_from_the_learned_potential_A": [[1.96, 7.56, 7.13], [7.85, 9.79, 7.63], [7.85, 5.33, 7.62], [1.96, 0.53, 8.38], [1.96, 4.51, 8.37], [1.96, 2.52, 9.4], [3.93, 6.29, 9.7], [3.93, 8.84, 9.7], [7.85, 3.77, 9.89], [7.85, 1.28, 9.89], [1.96, 7.56, 10.47], [1.96, 9.84, 11.12], [1.96, 5.28, 11.12], [0.0, 0.51, 12.0], [0.0, 4.53, 12.0], [0.0, 7.56, 13.37], [1.96, 2.52, 13.47], [1.96, 9.57, 14.84], [1.96, 5.55, 14.84], [0.0, 0.22, 15.66], [0.0, 4.82, 15.66], [0.0, 2.52, 16.16], [1.96, 6.32, 16.96], [1.96, 8.8, 16.96], [1.96, 3.76, 17.01], [1.96, 1.28, 17.01], [0.0, 7.56, 17.81], [3.93, 9.86, 18.32], [3.93, 5.26, 18.32], [1.96, 0.51, 19.13], [1.96, 4.53, 19.13], [1.96, 7.56, 20.51], [3.93, 2.52, 20.6], [0.0, 9.57, 21.98], [0.0, 5.55, 21.98], [1.96, 0.22, 22.79], [1.96, 4.82, 22.79], [1.96, 2.52, 23.3], [3.93, 6.32, 24.1], [3.93, 8.8, 24.1], [0.0, 3.76, 24.15], [0.0, 1.28, 24.15], [1.96, 7.56, 24.95], [1.96, 9.86, 25.45], [1.96, 5.26, 25.45], [3.93, 0.51, 26.27], [3.93, 4.53, 26.27], [0.0, 7.56, 27.64], [1.96, 2.52, 27.74], [1.96, 9.57, 29.11], [1.96, 5.55, 29.11], [0.01, 0.18, 30.01], [7.85, 5.0, 30.02], [0.01, 2.53, 30.25], [1.89, 5.95, 31.67], [1.77, 8.47, 31.06], [1.99, 3.66, 30.67], [3.08, 0.45, 30.88], [3.85, 7.19, 32.01], [3.45, 8.3, 34.06], [4.93, 6.3, 33.84], [2.21, 10.02, 33.13], [2.0, 4.9, 33.8], [3.84, 2.54, 33.34], [5.89, 7.56, 7.13], [3.92, 9.79, 7.63], [3.92, 5.33, 7.62], [5.89, 0.53, 8.38], [5.89, 4.51, 8.37], [5.89, 2.52, 9.4], [7.85, 6.29, 9.7], [0.01, 8.84, 9.7], [3.92, 3.77, 9.89], [3.92, 1.28, 9.89], [5.89, 7.56, 10.47], [5.89, 9.84, 11.12], [5.89, 5.28, 11.12], [3.93, 0.51, 12.0], [3.93, 4.53, 12.0], [3.93, 7.56, 13.37], [5.89, 2.52, 13.47], [5.89, 9.57, 14.84], [5.89, 5.55, 14.84], [3.93, 0.22, 15.66], [3.93, 4.82, 15.66], [3.93, 2.52, 16.16], [5.89, 6.32, 16.96], [5.89, 8.8, 16.96], [5.89, 3.76, 17.01], [5.89, 1.28, 17.01], [3.93, 7.56, 17.81], [7.85, 9.86, 18.32], [7.85, 5.26, 18.32], [5.89, 0.51, 19.13], [5.89, 4.53, 19.13], [5.89, 7.56, 20.51], [7.85, 2.52, 20.6], [3.93, 9.57, 21.98], [3.93, 5.55, 21.98], [5.89, 0.22, 22.79], [5.89, 4.82, 22.79], [5.89, 2.52, 23.3], [7.85, 6.32, 24.1], [7.85, 8.8, 24.1], [3.93, 3.76, 24.15], [3.93, 1.28, 24.15], [5.89, 7.56, 24.95], [5.89, 9.86, 25.45], [5.89, 5.26, 25.45], [7.85, 0.51, 26.27], [7.85, 4.53, 26.27], [3.93, 7.56, 27.64], [5.89, 2.52, 27.74], [5.89, 9.57, 29.11], [5.89, 5.55, 29.11], [4.9, 8.66, 30.83], [3.93, 5.18, 30.18], [3.94, 2.51, 30.31], [5.95, 6.27, 31.31], [6.75, 9.39, 32.41], [5.91, 3.56, 30.97], [5.62, 0.95, 30.9], [7.81, 7.48, 31.95], [0.7, 8.38, 34.02], [7.68, 6.05, 33.78], [5.93, 0.53, 34.06], [6.09, 4.49, 33.1], [0.31, 2.34, 33.24], [7.27, 6.38, 46.63], [5.98, 4.0, 46.34], [7.28, 2.5, 44.52], [7.28, 5.22, 44.31], [5.97, 3.69, 42.44], [5.97, 6.36, 42.12], [7.28, 4.85, 40.31], [5.97, 2.51, 40.03], [5.98, 6.01, 38.15], [7.26, 3.7, 37.89], [5.99, 2.09, 36.1], [6.01, 4.71, 35.59], [0.73, 1.34, 46.63], [7.29, 9.05, 46.34], [0.74, 7.54, 44.52], [0.74, 0.18, 44.31], [7.28, 8.73, 42.44], [7.28, 1.32, 42.12], [0.73, 9.88, 40.32], [7.27, 7.53, 40.01], [7.27, 0.96, 38.19], [0.74, 8.72, 37.88], [7.27, 7.18, 36.12], [7.32, 9.86, 35.85], [4.66, 6.38, 46.63], [3.36, 4.0, 46.34], [4.66, 2.5, 44.52], [4.66, 5.22, 44.31], [3.35, 3.69, 42.44], [3.35, 6.36, 42.12], [4.66, 4.85, 40.3], [3.36, 2.5, 40.01], [3.36, 6.04, 38.16], [4.7, 3.72, 37.84], [3.34, 2.15, 36.28], [3.4, 4.9, 35.81], [5.97, 1.34, 46.63], [4.67, 9.05, 46.34], [5.97, 7.54, 44.52], [5.97, 0.18, 44.31], [4.66, 8.73, 42.44], [4.66, 1.32, 42.12], [5.97, 9.88, 40.33], [4.67, 7.53, 40.0], [4.67, 0.98, 38.19], [5.97, 8.75, 37.88], [4.66, 7.2, 36.19], [4.64, 9.87, 35.87], [2.04, 6.38, 46.63], [0.74, 4.0, 46.34], [2.04, 2.5, 44.52], [2.04, 5.22, 44.31], [0.74, 3.69, 42.44], [0.73, 6.36, 42.12], [2.04, 4.86, 40.34], [0.74, 2.5, 40.01], [0.73, 6.03, 38.14], [2.06, 3.74, 37.94], [0.77, 2.13, 36.28], [0.75, 4.79, 35.87], [3.35, 1.34, 46.63], [2.05, 9.05, 46.34], [3.35, 7.54, 44.52], [3.35, 0.18, 44.31], [2.04, 8.73, 42.44], [2.04, 1.32, 42.12], [3.36, 9.88, 40.33], [2.04, 7.54, 40.01], [2.04, 0.95, 38.2], [3.32, 8.73, 37.89], [2.02, 7.22, 36.1], [2.06, 9.9, 35.63]], "relaxed_positions_A": [[1.96, 7.56, 7.13], [7.85, 9.79, 7.63], [7.85, 5.33, 7.62], [1.96, 0.53, 8.38], [1.96, 4.51, 8.37], [1.96, 2.52, 9.4], [3.93, 6.29, 9.7], [3.93, 8.84, 9.7], [7.85, 3.77, 9.89], [7.85, 1.28, 9.89], [1.96, 7.56, 10.47], [1.96, 9.84, 11.12], [1.96, 5.28, 11.12], [0.0, 0.51, 12.0], [0.0, 4.53, 12.0], [0.0, 7.56, 13.37], [1.96, 2.52, 13.47], [1.96, 9.57, 14.84], [1.96, 5.55, 14.84], [0.0, 0.22, 15.66], [0.0, 4.82, 15.66], [0.0, 2.52, 16.16], [1.96, 6.32, 16.96], [1.96, 8.8, 16.96], [1.96, 3.76, 17.01], [1.96, 1.28, 17.01], [0.0, 7.56, 17.81], [3.93, 9.86, 18.32], [3.93, 5.26, 18.32], [1.96, 0.51, 19.13], [1.96, 4.53, 19.13], [1.96, 7.56, 20.51], [3.93, 2.52, 20.6], [0.0, 9.57, 21.98], [0.0, 5.55, 21.98], [1.96, 0.22, 22.79], [1.96, 4.82, 22.79], [1.96, 2.52, 23.3], [3.93, 6.32, 24.1], [3.93, 8.8, 24.1], [0.0, 3.76, 24.15], [0.0, 1.28, 24.15], [1.96, 7.56, 24.95], [1.96, 9.86, 25.45], [1.96, 5.26, 25.45], [3.93, 0.51, 26.27], [3.93, 4.53, 26.27], [0.0, 7.56, 27.64], [1.96, 2.52, 27.74], [1.96, 9.57, 29.11], [1.96, 5.55, 29.11], [0.0, 0.19, 30.0], [7.85, 5.02, 30.02], [0.01, 2.53, 30.27], [1.92, 6.0, 31.65], [1.62, 8.61, 31.16], [1.98, 3.68, 30.7], [3.12, 0.44, 30.85], [3.87, 7.22, 32.03], [3.46, 8.25, 34.15], [4.85, 6.24, 33.87], [2.28, 9.98, 33.13], [2.0, 4.88, 33.8], [3.9, 2.5, 33.38], [5.89, 7.56, 7.13], [3.92, 9.79, 7.63], [3.92, 5.33, 7.62], [5.89, 0.53, 8.38], [5.89, 4.51, 8.37], [5.89, 2.52, 9.4], [7.85, 6.29, 9.7], [0.01, 8.84, 9.7], [3.92, 3.77, 9.89], [3.92, 1.28, 9.89], [5.89, 7.56, 10.47], [5.89, 9.84, 11.12], [5.89, 5.28, 11.12], [3.93, 0.51, 12.0], [3.93, 4.53, 12.0], [3.93, 7.56, 13.37], [5.89, 2.52, 13.47], [5.89, 9.57, 14.84], [5.89, 5.55, 14.84], [3.93, 0.22, 15.66], [3.93, 4.82, 15.66], [3.93, 2.52, 16.16], [5.89, 6.32, 16.96], [5.89, 8.8, 16.96], [5.89, 3.76, 17.01], [5.89, 1.28, 17.01], [3.93, 7.56, 17.81], [7.85, 9.86, 18.32], [7.85, 5.26, 18.32], [5.89, 0.51, 19.13], [5.89, 4.53, 19.13], [5.89, 7.56, 20.51], [7.85, 2.52, 20.6], [3.93, 9.57, 21.98], [3.93, 5.55, 21.98], [5.89, 0.22, 22.79], [5.89, 4.82, 22.79], [5.89, 2.52, 23.3], [7.85, 6.32, 24.1], [7.85, 8.8, 24.1], [3.93, 3.76, 24.15], [3.93, 1.28, 24.15], [5.89, 7.56, 24.95], [5.89, 9.86, 25.45], [5.89, 5.26, 25.45], [7.85, 0.51, 26.27], [7.85, 4.53, 26.27], [3.93, 7.56, 27.64], [5.89, 2.52, 27.74], [5.89, 9.57, 29.11], [5.89, 5.55, 29.11], [4.93, 8.68, 30.85], [3.93, 5.1, 30.12], [3.95, 2.53, 30.33], [5.9, 6.21, 31.35], [6.72, 9.4, 32.48], [5.94, 3.6, 31.01], [5.66, 0.98, 30.9], [7.76, 7.46, 32.0], [0.72, 8.36, 34.1], [7.75, 6.05, 33.84], [5.99, 0.52, 34.19], [6.13, 4.49, 33.18], [0.34, 2.3, 33.26], [7.3, 6.39, 46.69], [6.0, 4.01, 46.41], [7.31, 2.51, 44.59], [7.31, 5.23, 44.38], [6.0, 3.7, 42.51], [6.0, 6.37, 42.19], [7.31, 4.84, 40.38], [5.99, 2.5, 40.1], [6.0, 6.03, 38.31], [7.27, 3.68, 38.01], [6.01, 2.09, 36.19], [6.02, 4.74, 35.68], [0.76, 1.35, 46.69], [7.31, 9.06, 46.41], [0.76, 7.55, 44.59], [0.76, 0.19, 44.38], [7.31, 8.74, 42.51], [7.31, 1.33, 42.19], [0.76, 9.91, 40.4], [7.31, 7.52, 40.09], [7.3, 0.99, 38.26], [0.77, 8.66, 38.02], [7.27, 7.23, 36.18], [7.38, 9.87, 35.95], [4.68, 6.39, 46.69], [3.39, 4.01, 46.41], [4.69, 2.51, 44.59], [4.69, 5.23, 44.38], [3.38, 3.7, 42.51], [3.38, 6.37, 42.19], [4.68, 4.84, 40.38], [3.38, 2.49, 40.08], [3.37, 6.0, 38.23], [4.72, 3.71, 37.97], [3.35, 2.19, 36.36], [3.4, 4.84, 35.91], [5.99, 1.35, 46.69], [4.69, 9.06, 46.41], [6.0, 7.55, 44.59], [6.0, 0.19, 44.38], [4.69, 8.74, 42.51], [4.69, 1.33, 42.19], [6.0, 9.87, 40.37], [4.69, 7.53, 40.07], [4.7, 0.99, 38.24], [5.99, 8.77, 37.98], [4.72, 7.14, 36.27], [4.66, 9.81, 35.95], [2.06, 6.39, 46.69], [0.77, 4.01, 46.41], [2.07, 2.51, 44.59], [2.07, 5.23, 44.38], [0.76, 3.7, 42.51], [0.76, 6.37, 42.19], [2.07, 4.89, 40.41], [0.76, 2.48, 40.09], [0.75, 6.01, 38.22], [2.08, 3.67, 38.04], [0.8, 2.2, 36.37], [0.74, 4.77, 35.96], [3.37, 1.35, 46.69], [2.08, 9.06, 46.41], [3.38, 7.55, 44.59], [3.38, 0.19, 44.38], [2.07, 8.74, 42.51], [2.07, 1.33, 42.19], [3.38, 9.9, 40.4], [2.07, 7.53, 40.09], [2.07, 0.91, 38.29], [3.36, 8.68, 38.0], [2.05, 7.26, 36.25], [2.09, 9.86, 35.74]], "largest_force_eV_per_A": 0.073}, "notes_on_the_results": {"known_limit": "An outer plane is only partly filled on BaCu₄S₃(010) (which keeps Ba of a plane of Ba₂). Such a face's bare levels may be far from a real surface's, and so may the line-up where the crystals hardly bond. The crystals have begun to react or mix, which the values include, where atoms have lost at least half of their shortest bonds to their own crystal and are bonded to the other: 1 S of BaCu₄S₃ (from Cu to Tc). Against measurements of liquid metals on crystals with a gap, this method's works of separation did worse than predicting no change. They are those of ideal, clean faces, and can be many times the measured ones, above all on diamond, SiC and nitrides. Our DFT code often warns that a k-mesh, which is shifted off Γ, lacks the crystal's symmetry. For 107 bulk crystals with that warning, the HSE06 gaps were within 0.1 eV of VASP's. Its effect on the slabs is untested.", "warnings": ["The Fermi level has reached r²SCAN's own conduction band, whose carriers hold it back, so the barriers are less sure. The edges are read just behind the relaxed atoms.", "The joined cell has rearranged, moving an atom of Cu in BaCu₄S₃ by 2.3 Å, and another search could end elsewhere.", "The calculated cell of BaCu₄S₃ differs in shape from its measured one by over 5%, so the fit and the strains may not be the real crystal's."]}, "run_times": ["structure search with the learned potential PET-MAD and D3 (200 atoms): 529 s on 16 vCPUs (AMD EPYC).", "r²SCAN+rVV10 potentials and edges of a bulk crystal in our DFT code (16 atoms): 7 s on 16 vCPUs (AMD EPYC).", "HSE06 band edges of a bulk crystal in our DFT code (16 atoms): 11 s on 16 vCPUs (AMD EPYC).", "r²SCAN+rVV10 relaxation of a slab in our DFT code, 4 runs (72 to 200 atoms): 149 to 2,620 s each on 16 vCPUs (AMD EPYC, Intel Xeon).", "r²SCAN+rVV10 single point of a slab in our DFT code (200 atoms): 514 s on 60 vCPUs (AMD EPYC).", "r²SCAN+rVV10 single point of a slab in our DFT code, 2 runs (72 to 128 atoms): 369 to 440 s each on 16 vCPUs (Intel Xeon)."]}